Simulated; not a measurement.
{"formula": "Hf2ON2", "space_group": "P1", "property": "point defect", "of": {"defect": "C on O's site", "site": ["O", "1a", 0.2375, 0.7772, 0.7392]}, "method": {"name": "HSE06 supercell at one k-point, with the atoms held where r²SCAN left them after a search in PBEsol, and corrected for its size", "program": "VASP 6.6.1, with our DFT code for the band gap and the permittivities, and pydefect 0.10.1 for the correction"}, "notes": ["VASP then ran HSE06 on four of the defect's structures and on the perfect cell, with the atoms held. Those are the states that were stable in r²SCAN or might become so, and the hybrid hasn't tested any other charge. The valence-band top is the perfect cell's highest level, moved by r²SCAN's step from its k-point to the true top, and the gap of 3.2 eV is HSE06's by our DFT code. These values leave out spin–orbit coupling, which hardly changes the ground state's gap.", "Only the nearest neighbours are listed, so longer bonds may be left out.", "The remaining notes are on the crystal's structure and ground state.", "The gap in r²SCAN is typically 20 to 30% too narrow, by our tests."], "caution": "Some of these results are doubtful; see the notes after them.", "structure": {"cell": {"a": 8.684, "b": 8.703, "c": 8.708, "alpha": 109.33, "beta": 109.51, "gamma": 109.39}, "sites": [["Hf", "1a", 0, 0, 0], ["Hf", "1a", 0.0101, 0.5, 0.5016], ["Hf", "1a", 0.036, 0.2511, 0.7815], ["Hf", "1a", 0.2265, 0.4716, 0.2614], ["Hf", "1a", 0.2621, 0.2144, 0.4668], ["Hf", "1a", 0.2725, 0.7152, 0.9689], ["Hf", "1a", 0.3003, 0.0375, 0.7523], ["Hf", "1a", 0.4831, 0.7432, 0.7117], ["Hf", "1a", 0.5101, 0.001, 0.4894], ["Hf", "1a", 0.5303, 0.5073, 0.0077], ["Hf", "1a", 0.5488, 0.2533, 0.2856], ["Hf", "1a", 0.7275, 0.9585, 0.2493], ["Hf", "1a", 0.7551, 0.7825, 0.5299], ["Hf", "1a", 0.7696, 0.2968, 0.0369], ["Hf", "1a", 0.7929, 0.5306, 0.7409], ["Hf", "1a", 0.9803, 0.7546, 0.2206], ["O", "1a", 0.0552, 0.9895, 0.766], ["O", "1a", 0.0639, 0.7807, 0.0134], ["O", "1a", 0.2375, 0.7772, 0.7392], ["O", "1a", 0.2675, 0.2704, 0.7287], ["O", "1a", 0.2849, 0.238, 0.2262], ["O", "1a", 0.2885, 0.5127, 0.0482], ["O", "1a", 0.5558, 0.0291, 0.7769], ["O", "1a", 0.7884, 0.2304, 0.2672], ["N", "1a", 0.0089, 0.4627, 0.7349], ["N", "1a", 0.024, 0.5448, 0.2754], ["N", "1a", 0.2409, 0.9575, 0.475], ["N", "1a", 0.2532, 0.4657, 0.5156], ["N", "1a", 0.4645, 0.9669, 0.2257], ["N", "1a", 0.4765, 0.727, 0.45], ["N", "1a", 0.5003, 0.2602, 0.0321], ["N", "1a", 0.5177, 0.7343, 0.9622], ["N", "1a", 0.5436, 0.2743, 0.5446], ["N", "1a", 0.7433, 0.4907, 0.9544], ["N", "1a", 0.7447, 0.7663, 0.7746], ["N", "1a", 0.7518, 0.7271, 0.2706], ["N", "1a", 0.7752, 0.5336, 0.4843], ["N", "1a", 0.7886, 0.047, 0.5361], ["N", "1a", 0.9653, 0.2254, 0.984], ["N", "1a", 0.9786, 0.0157, 0.2351]], "relaxed_in": "r²SCAN", "starting_structure": "a calculated one from the Materials Project"}, "values": {"host_band_gap_eV": 3.16, "stable_charges": [0, -1, -2], "further_charges_may_be_stable": true, "transition_levels": [{"charges": "0/-1", "above_valence_band_eV": 0.59, "below_conduction_band_eV": 2.57}, {"charges": "-1/-2", "above_valence_band_eV": 1.2, "below_conduction_band_eV": 1.96}]}, "ground_state": {"method": "r²SCAN", "program": "our DFT code", "energy_above_hull_meV_per_atom": 6, "magnetic_order": "none"}, "notes_on_the_results": {"notes": ["Charges from 0 to −2 were calculated, in a supercell of 80 atoms whose images lie 10.0 Å apart. There, at one mean-value k-point, away from Γ, VASP relaxed ten defect structures with PBEsol, and then, with r²SCAN, the best at each charge that the defect held. A relaxation stops, often at its first step in the second functional, once it is predicted to gain under 4 meV more in the first or 8 meV in the second, and that gain is counted. One that runs out of steps may have up to 50 meV left. The size correction (after Kumagai and Oba) uses a static permittivity of 24 to 26 by axis. Of three sites it is on the one that is lowest at a charge of −2, by 0.18 and 0.27 eV in PBEsol. Its other charges were started only there, and on another site its levels may differ. Of the eight sites that O has, only three were calculated.", "As the Fermi level rises through the gap, the defect's charge goes from 0 to −1, then −2. (0/−1) lies 0.59 eV above the valence-band top and 2.57 eV below the conduction-band bottom. (−1/−2) lies 1.20 eV above the valence-band top and 1.96 eV below the conduction-band bottom. No positive state was found to be stable in the gap.", "Counting from the valence-band top, the study from r²SCAN's energies, in the same gap, has (0/−1) at 0.62 eV; (−1/−2) at 1.23 eV.", "At a charge of −2, it has 4 Hf at 2.07 to 2.22 Å, where O had 4 Hf at 2.10 to 2.33 Å. At a charge of −1, with one unpaired electron and 46% of the atoms' spin on one C, it has 4 Hf at 2.12 to 2.31 Å, where O had 4 Hf at 2.10 to 2.33 Å. At a charge of 0, it has 4 Hf at 2.15 to 2.44 Å and 1 N at 2.60 Å, where O had 4 Hf at 2.10 to 2.33 Å and 1 N at 2.79 Å.", "No run was made at a positive charge, since the search stops where PBEsol shows no level of the defect's own for more holes, so such a state isn't ruled out.", "HSE06 often makes so wide a gap too narrow, by a few tenths of an eV or, in the widest, by over 2 eV, so levels may lie further from one edge or both than is given, and one just inside the true gap may be missed.", "The remaining notes are on the crystal's structure and ground state.", "The crystal lies 6 meV per atom above another structure of this formula, one from the Materials Project in space group P1 too but with its atoms arranged differently."], "on_the_method": {"known_error": "Only two deep acceptors' levels were checked, which were 0.06 and 0.13 eV deeper than measured."}}, "run_times": {"this_property": ["Our DFT code, r²SCAN single point (40 atoms, 3×3×3 k-mesh): 17 s on 16 vCPUs (AMD EPYC).", "Our DFT code, HSE06 single point with band energies (40 atoms, 3×3×3 k-mesh, bands at 3 k-points): 11 min on 32 vCPUs (Intel Xeon).", "Our DFT code, r²SCAN single point with band energies (40 atoms, 48 k-points, bands at 4 k-points): 1.7 min on 16 vCPUs (Intel Xeon).", "Our DFT code, r²SCAN DFPT Γ-point phonons, permittivity and Born charges with their ground state (40 atoms, 3×3×3 k-mesh, further k-points of its own for the field's response): 9.5 min on 16 vCPUs (AMD EPYC).", "pydefect, finite-size charge corrections, 18 runs: 1 to 3 s each on 4 vCPUs, summing to 42 s.", "Its runs, timed or not, include those on the perfect crystal, and the semilocal search for the defect's structures."]}}